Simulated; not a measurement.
{"step": "cyclo[C(C(CH2)2)CCHC(CH3)CHCH]* → cyclo[C(C(CH)(CH2))CCHC(CH3)CHCH]* + H*", "face": "Ru(10-15)", "about": "Part of a network of reactions for the thermal atomic layer deposition of Ru on itself. The slab was cut from the crystal at rev-vdW-DF2's lattice (a = 2.711, c = 4.276 Å), and is 7.2 Å thick, with its lowest 50% of atoms held. It has narrow (0001) terraces, between steps of both close-packed sorts. In rev-vdW-DF2's tests of this slab with Cl, CO and an adatom, a finer k-mesh than the energies' moved an energy of adsorption by up to 0.01 eV (0.6%), a wider cell (where the site was the same) by 0.01 eV (0.6%), and more held layers by 0.13 eV (7.0%), where the percentages are of those energies' mean size.", "method": "Plane-wave PAW DFT in our DFT code. rev-vdW-DF2 made the structures and vibrations, from starts that learned potentials proposed, and r²SCAN+rVV10, optB88-vdW and RPBE are single points on those structures. optB88-vdW is close kin to rev-vdW-DF2, so their agreement shows little, and RPBE has no dispersion, so it binds large fragments too weakly. A star marks what is adsorbed. Each fragment is alone in its cell on a clean face, where a film that grows is crowded and rough. Energies are electronic, with no zero-point energy unless they say so. The slab is Ru100, with its lowest 50 atoms held, in a cell of 1.69 nm² by 25 Å, with a dipole correction. Its k-mesh is 2×2 shifted for structures and 2×2 shifted for energies, which are extrapolated from a Gaussian smearing of 0.2 eV. Each energy had a search for lower electronic states. rev-vdW-DF2's also tested for a magnet, and the other methods have spin only where it found one. Wavenumbers are with the slab held still, so by the reduced mass the stretch of a bond to one of its atoms is too low, by up to about half where that atom is much the lighter. Reactants and products are each at their lowest found, and apart, from runs that aren't among those timed here. Atoms count as bonded within 1.22 times the sum of their covalent radii plus 0.1 Å, and hollows of different stacking aren't told apart.", "search": "The learned potential PET-MAD began 18 scans and 40 guesses with the bonds half made, and refined the lowest, which it also tried at 24 other places. Another learned potential climbed from 32 copies of the lowest tops. DFT tried 2 of the lowest paths, and a lower one may exist. Moves between sites and conformers are taken to be faster than the step. One calculator jumped between all these structures, which is the likely cause of any warning on its trajectory's energy.", "known_errors": ["Against 15 barriers of small molecules on Ru, Rh, Ir and NiAl, derived from measurements (three are those of functionals that match molecular beams, one of them RPBE), the mean absolute error was 0.41 eV (46% of the mean size) in rev-vdW-DF2, 0.50 (55%) in r²SCAN+rVV10, 0.35 (39%) in optB88-vdW and 0.16 (18%) in RPBE. On average rev-vdW-DF2 put the 7 from the gas 0.56 eV (77%) too low, the 5 splittings on the surface 0.29 eV (31%) too low and the 3 recombinations 0.28 eV (22%) too high. In rev-vdW-DF2, 29 differences between them of over 0.2 eV (0.87 on average) were 58% off, and 86% had the right sign. So rev-vdW-DF2 missed our pass mark (0.2 eV and 25%, with differences under 50% off and 85% right in sign). RPBE met it. Trends between faces are barely tested. No measured case had a halogen, a precursor or a large ligand, or was on Mo or a silicide.", "A random 162 steps were searched again on PET-MAD alone, about three times as hard and from another seed. In rev-vdW-DF2 its top was over 0.1 eV lower (about 14% of a typical barrier) in 24, and that much higher in 11. Only 10 of the lower ones were converged saddles that lead to the products, and those were at most 0.5 eV lower.", "As a test of the program alone, VASP made r²SCAN+rVV10 single points on the same structures for 1099 steps of smaller fragments without spin. Its barriers differed from our DFT code's by a mean 0.004 eV (0.6% of their mean size), and by at most 0.03."], "outcome": "The top is a saddle that was converged on DFT's forces, with a negative curvature along its mode. DFT relaxations from its two sides gave the structures before and after it. Those could stop at 0.05 eV/Å, so either may be a shelf and no true minimum.", "top_above_the_reactants_eV": {"rev-vdW-DF2": 0.45, "r²SCAN+rVV10": 0.5, "optB88-vdW": 0.47, "RPBE": 0.46, "range": "0.05 eV, 11% of their mean size (0.05 eV without RPBE)"}, "reaction_energy_eV": {"rev-vdW-DF2": -0.37, "r²SCAN+rVV10": -0.41, "optB88-vdW": -0.36, "RPBE": -0.39, "range": "0.05 eV, 13% of their mean size (0.05 eV without RPBE)", "signs": "agree"}, "rates": {"about": "By transition-state theory, at kT/h over the highest in free energy of the top and the two sides, with no tunnelling, diffusion or count of equivalent paths. Where two fragments meet, a constant is per site, and is to be multiplied by both coverages. The adsorbate's atoms vibrate harmonically on a rigid slab, with imaginary modes and those under 50 cm⁻¹ raised to that, which understates the entropy of what is loosely bound.", "°C": [200, 300, 400], "forward": {"rev-vdW-DF2_zero_point_change_to_the_top_eV": -0.12, "rev-vdW-DF2_prefactor_over_the_top_at_300_°C_per_s": "1.0e+13", "log10_rate_constant_per_s": {"rev-vdW-DF2": [9.4, 10.1, 10.6], "r²SCAN+rVV10": [8.9, 9.7, 10.3], "optB88-vdW": [9.2, 10.0, 10.5], "RPBE": [9.4, 10.1, 10.6], "range": [0.5, 0.4, 0.3], "range_without_RPBE": [0.5, 0.4, 0.3]}}, "backward": {"rev-vdW-DF2_zero_point_change_to_the_top_eV": -0.01, "rev-vdW-DF2_prefactor_over_the_top_at_300_°C_per_s": "8.4e+12", "log10_rate_constant_per_s": {"rev-vdW-DF2": [4.2, 5.8, 6.9], "r²SCAN+rVV10": [3.3, 5.0, 6.3], "optB88-vdW": [4.1, 5.7, 6.8], "RPBE": [4.0, 5.6, 6.7], "range": [0.9, 0.8, 0.6], "range_without_RPBE": [0.9, 0.8, 0.6]}}}, "in_rev-vdW-DF2": {"apart": {"cyclo[C(C(CH2)2)CCHC(CH3)CHCH]*": "C to 2 Ru (×2); H to 1 Ru; C to 1 Ru (×6); C to 3 Ru", "cyclo[C(C(CH)(CH2))CCHC(CH3)CHCH]*": "C to 2 Ru (×2); C to 1 Ru (×6); C to 3 Ru", "H*": "H to 2 Ru"}, "along_the_path": {"before": {"eV_against_the_top_on_the_structures_mesh": -0.45, "parting_C1–H2_Å": 1.15, "bonded": "C to 2 Ru (×2); H to 1 Ru; C to 1 Ru (×6); C to 3 Ru"}, "top": {"eV_against_the_top_on_the_structures_mesh": 0.0, "parting_C1–H2_Å": 1.62, "bonded": "C to 2 Ru; H to 1 Ru; C to 1 Ru (×7); C to 3 Ru"}, "after": {"eV_against_the_top_on_the_structures_mesh": -0.77, "parting_C1–H2_Å": 2.65, "bonded": "C to 2 Ru (×2); H to 2 Ru; C to 1 Ru (×6); C to 3 Ru"}}, "at_the_top": {"bonds_to_the_slab_Å": {"C1–Ru(s)": [2.13, 2.16], "H2–Ru(s)": [1.68], "C4–Ru(s)": [2.31], "C5–Ru(s)": [2.19], "C8–Ru(s)": [2.36], "C9–Ru(s)": [2.05, 2.43, 2.5], "C10–Ru(s)": [2.32], "C12–Ru(s)": [2.12], "C17–Ru(s)": [2.44], "C19–Ru(s)": [2.1]}, "own_bonds_Å": {"C1–C4": 1.49, "C4–C5": 1.44, "C4–C8": 1.49, "C8–C9": 1.46, "C9–C10": 1.45, "C10–C12": 1.46, "C12–C13": 1.51, "C12–C17": 1.44, "C8–C19": 1.46, "C17–C19": 1.44}, "bader_charge_e": -1.15, "bader_charges_e": {"C1": -0.27, "C4": -0.07, "C5": -0.15, "C8": -0.1, "C9": -0.27, "C10": -0.13, "C12": -0.1, "C13": 0.02, "C17": -0.12, "C19": -0.13}, "work_function_eV": {"clean": 4.87, "with_it": 4.3}, "d_band_centre_of_the_bonded_atoms_when_clean_eV": -1.45, "largest_move_of_a_slab_atom_Å": 0.16, "wavenumbers_cm-1": "929i 95 136 157 199 208 233 271 284 296 337 348 364 408 424 445 487 527 577 593 602 625 670 710 730 773 793 858 877 919 939 942 957 987 1015 1058 1125 1143 1152 1199 1247 1278 1283 1294 1344 1359 1397 1402 1417 1429 1729 2816 2910 2919 2947 2982 3010 3043 3063 3076", "structure_Å": "C1 0.00 0.00 0.66; H2 1.31 0.52 1.47; H3 0.04 -0.95 1.21; C4 -1.28 0.72 0.91; C5 -2.39 0.01 1.48; H6 -3.16 0.60 1.99; H7 -2.18 -0.96 1.94; C8 -1.32 2.21 0.87; C9 -2.53 2.94 0.49; C10 -2.66 4.33 0.89; H11 -3.67 4.71 1.08; C12 -1.62 5.03 1.64; C13 -2.03 6.19 2.51; H14 -1.17 6.77 2.86; H15 -2.59 5.84 3.40; H16 -2.72 6.87 1.97; C17 -0.41 4.31 1.91; H18 0.30 4.75 2.61; C19 -0.30 2.89 1.65; H20 0.34 2.30 2.32; Ru(s) -0.10 -0.29 -1.45; Ru(s) 1.86 0.80 -0.09; Ru(s) -2.72 -0.14 -0.68; Ru(s) -1.36 2.15 -1.49; Ru(s) -2.68 4.53 -1.43; Ru(s) -4.04 2.22 -0.70; Ru(s) -0.59 5.68 -0.10; Ru(s) 0.77 3.29 -0.11"}}, "notes": ["Whatever has over nine atoms other than H is in a wider cell than the rest. Each energy is taken against its own cell's clean slab."], "run_times": ["a search for a fragment's poses with the learned potential PET-MAD (120 atoms): 908 s on 16 vCPUs (AMD EPYC).", "a search for a step's saddles with the learned potential PET-MAD (120 atoms): 1,064 s on 16 vCPUs (AMD EPYC).", "rev-vdW-DF2 search for a saddle and its ends in our DFT code, with the learned potential PET-MAD choosing the steps (120 atoms): 2,185 s on 16 vCPUs (Intel Xeon).", "rev-vdW-DF2 relaxation of a slab in our DFT code (100 atoms): 60 s on 16 vCPUs (AMD EPYC).", "rev-vdW-DF2 single point on a slab in our DFT code, with a search for lower electronic states, 3 runs (100 to 120 atoms): 44 to 722 s each on 16 vCPUs (AMD EPYC).", "r²SCAN+rVV10 single point on a slab in our DFT code, with a search for lower electronic states, 2 runs (100 to 120 atoms): 226 to 417 s each on 16 vCPUs (AMD EPYC).", "optB88-vdW single point on a slab in our DFT code, with a search for lower electronic states, 2 runs (100 to 120 atoms): 54 to 97 s each on 16 vCPUs (AMD EPYC, Intel Xeon).", "RPBE single point on a slab in our DFT code, with a search for lower electronic states, 2 runs (100 to 120 atoms): 59 to 76 s each on 16 vCPUs (Intel Xeon).", "searches for saddles and their ends with a learned potential, and not DFT (120 atoms): 20 s on one shared H100.", "rev-vdW-DF2 force constants of an adsorbate by finite differences in our DFT code, 4 runs (120 atoms): 1,069 to 3,433 s each on 16 vCPUs (AMD EPYC, Intel Xeon)."]}